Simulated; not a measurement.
{"stack": "amorphous ZrO₂ between TiN(001) electrodes", "model": "The clean cell has 286 atoms and an area of 116 Å², with sides of 10.8 and 10.8 Å. It repeats the electrode and the oxide with no vacuum, so it's a shorted capacitor with two interfaces, whose outer planes of metal are 19.0 Å apart. The electrode is 5 atomic planes of rock-salt TiN(001). It has r²SCAN's lattice. The oxide has its exact formula, with no further oxygen for the electrode. So thin a glass lies partly in layers along the electrodes. The learned potential PET-MAD melted the oxide and cooled it over 19 ps to its bulk's density, with springs that kept the electrode whole and the layers from mixing. r²SCAN took the lowest of 2 such stacks, moved oxygen between its faces and its middle to let out a frozen charge, tried 28 local disturbances on it (none of the last round lowered it by over 0.06 eV), and relaxed its atoms and period. It is one model, and a real interface has many structures. A barrier comes from a straight line through the oxide's inner potentials, extended towards the metal, though in a glass they can bend. ", "method": "Plane-wave PAW DFT, with waves that fade out about a cutoff of 510 eV and end at 561, a shifted 2×2×1 k-mesh and 0.2 eV of Gaussian smearing, extrapolated to none. The meta-GGA r²SCAN relaxed all the atoms. The screened hybrid HSE06, the meta-GGA LAK and the GGA PBEsol are single points on its structures. Each functional's last run had a search for lower electronic states, and a free spin unless a note says otherwise. A hybrid gives the oxide the widest gap of these, and is the least suited to the metal. The edges of amorphous ZrO₂ are the mean highest filled and lowest empty levels of 6 bulk cells of about 110 atoms. They lie in its bands' tails, lack spin–orbit coupling, and in HSE06 scatter by 0.11 and 0.05 eV. Learned potentials quenched those cells, which were picked from more for a low energy and a wide gap, and DFT relaxed them. The edges are lined up by the potential at the oxide's inner atoms, and followed along its slope to 2 Å from the metal's outer plane.", "known_errors": "Against 10 measured barriers for electrons, in stacks with stoichiometric interfaces, HSE06 was 1.34 eV off on average (42% of their size), mostly too low. That failed our check, as it did no better between like cases than predicting no change. Against 8 measured barriers for electrons, in stacks with oxidised interfaces, HSE06 was 0.80 eV off on average (25% of their size), mostly too low. That failed our check, as it did no better between like cases than predicting no change. A defect's shift of the barrier had the measured sign in 9 of 9 cases in HSE06, as a median over sites, though 7 of those medians were under 0.1 eV. No formation energy or size of a shift was checked.", "notes": ["In HSE06, LAK, r²SCAN and PBEsol the oxide's inner atoms hold a little charge at the Fermi level, in the tails of the electrode's states or in states of their own."], "barriers_from_the_fermi_level_eV": {"interface 1": {"electrons": {"HSE06": 0.99, "LAK": 0.73, "r²SCAN": 0.75, "PBEsol": 0.66}, "holes": {"HSE06": 4.07, "LAK": 3.36, "r²SCAN": 3.25, "PBEsol": 2.83}}, "interface 2": {"electrons": {"HSE06": 1.02, "LAK": 0.59, "r²SCAN": 0.61, "PBEsol": 0.54}, "holes": {"HSE06": 4.05, "LAK": 3.51, "r²SCAN": 3.39, "PBEsol": 2.94}}}, "rise_of_an_electron's_energy_towards_interface_2_eV_per_nm": {"HSE06": {"amorphous ZrO₂": 0.02}, "LAK": {"amorphous ZrO₂": -0.1}, "r²SCAN": {"amorphous ZrO₂": -0.09}, "PBEsol": {"amorphous ZrO₂": -0.08}}, "bader_electrons_gained_by_the_electrode_per_nm2_of_interface": {"HSE06": -1.29, "LAK": -1.25, "r²SCAN": -1.22, "PBEsol": -1.17}, "states_at_the_fermi_level_per_eV_and_oxide_atom_by_distance_from_interface_1": {"HSE06": {"2 Å": 0.04, "5 Å": 0.002, "7 Å": 0.0, "10 Å": 0.0, "12 Å": 0.004, "14 Å": 0.035, "17 Å": 0.075}, "LAK": {"2 Å": 0.053, "5 Å": 0.004, "7 Å": 0.0, "10 Å": 0.0, "12 Å": 0.003, "14 Å": 0.026, "17 Å": 0.074}, "r²SCAN": {"2 Å": 0.055, "5 Å": 0.004, "7 Å": 0.0, "10 Å": 0.0, "12 Å": 0.003, "14 Å": 0.03, "17 Å": 0.077}, "PBEsol": {"2 Å": 0.069, "5 Å": 0.006, "7 Å": 0.0, "10 Å": 0.001, "12 Å": 0.006, "14 Å": 0.045, "17 Å": 0.102}}, "bonds_from_the_electrode_to_the_oxide_in_r²SCAN": {"interface 1": {"N–Zr": {"per_nm2": 6.0, "mean_angstrom": 2.46}, "Ti–O": {"per_nm2": 10.3, "mean_angstrom": 2.12}}, "interface 2": {"N–Zr": {"per_nm2": 6.0, "mean_angstrom": 2.37}, "Ti–O": {"per_nm2": 11.2, "mean_angstrom": 2.11}}}, "structure_in_r²SCAN": {"lattice_angstrom": [[10.79, 0.0, 0.0], [0.0, 10.79, 0.0], [-0.018, 1.309, 27.422]], "atoms_angstrom": ["N 10.78 7.49 -0.03", "N 11.59 3.34 0.06", "N 9.08 4.99 -0.11", "N 6.60 6.65 0.07", "Ti 11.21 5.40 0.06", "Ti 8.66 7.05 0.06", "N 12.42 -0.80 0.13", "N 9.96 0.85 -0.07", "N 7.42 2.48 -0.10", "N 4.92 4.20 -0.09", "N 2.45 5.82 0.10", "Ti 12.09 1.27 0.08", "Ti 9.58 2.94 0.03", "Ti 6.99 4.62 0.02", "Ti 4.52 6.24 0.04", "N 8.24 -1.66 -0.03", "N 5.78 0.03 0.09", "N 3.30 1.68 0.03", "Ti 10.40 -1.23 0.08", "Ti 7.81 0.39 0.08", "Ti 5.29 2.07 0.06", "Ti 2.83 3.76 0.04", "N 4.11 -2.46 -0.01", "Ti 6.15 -2.08 0.11", "Ti 3.71 -0.36 0.04", "Ti 2.06 -2.87 0.09", "N 11.17 5.41 2.14", "N 8.68 7.07 2.12", "Ti 10.77 7.49 2.14", "N 12.01 1.27 2.16", "N 9.51 2.92 2.11", "N 7.02 4.58 2.09", "N 4.53 6.24 2.14", "Ti 11.58 3.34 2.16", "Ti 9.09 4.98 2.09", "Ti 6.60 6.64 2.16", "N 10.34 -1.23 2.15", "N 7.86 0.43 2.14", "N 5.36 2.10 2.14", "N 2.87 3.75 2.13", "Ti 12.42 -0.80 2.19", "Ti 9.94 0.85 2.08", "Ti 7.43 2.50 2.08", "Ti 4.94 4.18 2.11", "Ti 2.46 5.82 2.17", "N 6.19 -2.06 2.16", "N 3.70 -0.39 2.16", "Ti 8.26 -1.64 2.11", "Ti 5.78 0.03 2.17", "Ti 3.29 1.68 2.16", "N 2.04 -2.89 2.17", "Ti 4.11 -2.47 2.14", "N 10.75 7.49 4.25", "N 11.58 3.34 4.27", "N 9.09 4.99 4.24", "N 6.61 6.66 4.24", "Ti 11.16 5.40 4.24", "Ti 8.69 7.07 4.23", "N 12.42 -0.81 4.28", "N 9.93 0.85 4.26", "N 7.44 2.51 4.22", "N 4.95 4.17 4.24", "N 2.45 5.83 4.26", "Ti 11.99 1.27 4.27", "Ti 9.51 2.92 4.24", "Ti 7.02 4.58 4.22", "Ti 4.53 6.24 4.26", "N 8.27 -1.64 4.25", "N 5.78 0.02 4.27", "N 3.29 1.68 4.27", "Ti 10.33 -1.22 4.26", "Ti 7.87 0.43 4.24", "Ti 5.37 2.10 4.26", "Ti 2.88 3.75 4.26", "N 4.12 -2.47 4.27", "Ti 6.19 -2.05 4.25", "Ti 3.70 -0.40 4.29", "Ti 2.05 -2.89 4.26", "N 11.16 5.41 6.37", "N 8.68 7.07 6.36", "Ti 10.75 7.50 6.35", "N 12.00 1.26 6.37", "N 9.51 2.92 6.37", "N 7.02 4.58 6.33", "N 4.53 6.25 6.37", "Ti 11.58 3.35 6.38", "Ti 9.08 5.00 6.38", "Ti 6.62 6.67 6.33", "N 10.34 -1.23 6.39", "N 7.86 0.42 6.38", "N 5.37 2.09 6.37", "N 2.87 3.77 6.36", "Ti 12.42 -0.82 6.38", "Ti 9.93 0.84 6.44", "Ti 7.44 2.50 6.34", "Ti 4.95 4.17 6.38", "Ti 2.44 5.85 6.35", "N 6.20 -2.06 6.39", "N 3.71 -0.40 6.38", "Ti 8.27 -1.66 6.37", "Ti 5.79 0.02 6.38", "Ti 3.28 1.67 6.41", "N 2.05 -2.88 6.41", "Ti 4.13 -2.47 6.39", "N 10.77 7.48 8.49", "N 11.60 3.38 8.51", "N 9.08 5.01 8.54", "N 6.61 6.67 8.40", "Ti 11.14 5.48 8.44", "Ti 8.65 7.08 8.45", "N 12.41 -0.80 8.50", "N 9.91 0.83 8.63", "N 7.43 2.49 8.44", "N 4.94 4.18 8.52", "N 2.45 5.84 8.47", "Ti 11.92 1.27 8.42", "Ti 9.45 2.93 8.46", "Ti 7.02 4.59 8.42", "Ti 4.53 6.33 8.45", "N 8.27 -1.67 8.49", "N 5.80 0.02 8.54", "N 3.28 1.65 8.46", "Ti 10.36 -1.30 8.46", "Ti 7.86 0.41 8.46", "Ti 5.45 2.07 8.43", "Ti 2.86 3.85 8.40", "N 4.14 -2.47 8.54", "Ti 6.23 -2.06 8.48", "Ti 3.72 -0.50 8.43", "Ti 2.05 -2.91 8.56", "Zr 6.48 10.44 14.49", "O 2.98 3.59 10.45", "Zr 9.09 6.42 24.79", "O 1.43 7.80 23.42", "O 1.19 8.73 21.04", "O 5.23 4.25 12.82", "O 4.30 11.75 18.24", "O 3.15 12.33 12.65", "O 5.21 1.61 20.39", "O 5.34 17.52 18.10", "O 8.05 12.41 21.20", "O 8.62 6.97 10.49", "O 5.25 4.30 20.60", "Zr 3.61 7.68 18.71", "O 3.97 -0.42 10.64", "O -1.58 3.04 17.45", "O 12.39 15.25 16.36", "Zr 3.32 2.76 24.53", "Zr 9.78 11.08 14.39", "Zr 0.99 6.42 16.76", "O 5.29 7.90 22.63", "O 7.48 1.56 18.56", "O 16.97 1.37 13.09", "O 7.77 10.07 23.09", "O 10.28 3.82 20.95", "O 6.93 5.75 25.20", "Zr -1.79 7.80 14.49", "Zr 6.32 16.73 13.76", "Zr 4.05 -1.09 25.11", "Zr 9.98 0.83 10.95", "O 8.03 6.79 18.01", "O 1.88 4.97 12.27", "Zr 6.11 10.90 19.04", "O 5.47 -1.02 12.82", "O 8.07 12.18 14.96", "O 10.26 5.67 23.14", "Zr 3.12 8.04 22.03", "Zr 7.29 3.63 25.08", "Zr 8.66 16.00 16.77", "O -0.16 9.89 18.74", "O 12.66 3.90 23.07", "O 2.38 9.36 18.06", "O 0.98 0.97 14.86", "O 15.39 14.80 23.10", "Zr 4.25 8.24 11.36", "Zr 11.00 8.87 24.94", "O 2.71 8.85 12.99", "O 11.41 10.52 12.55", "O 10.07 11.42 16.54", "O 6.08 10.00 25.46", "O -0.42 5.40 17.97", "O 10.42 1.70 23.09", "Zr 3.75 15.38 16.19", "Zr 2.35 0.03 13.80", "O 10.49 3.33 14.92", "O 3.74 0.96 25.43", "O 7.81 3.94 15.32", "O 7.93 0.16 10.70", "Zr 8.67 5.30 21.65", "Zr 11.61 8.60 11.88", "O 7.20 6.59 20.69", "Zr 5.97 0.26 11.30", "O 9.94 17.34 20.37", "Zr 12.26 5.75 23.90", "O 3.58 9.76 23.12", "Zr 8.21 8.69 11.43", "O 10.44 -1.14 23.11", "O 7.85 14.83 20.17", "O 5.20 2.09 10.59", "Zr 8.84 3.28 13.73", "O 8.01 1.69 25.21", "Zr 6.30 2.80 21.72", "Zr 0.89 3.83 10.92", "O 10.57 8.02 17.23", "Zr 0.63 9.90 16.75", "O 3.08 6.96 16.73", "Zr 1.15 2.36 21.82", "O 6.94 4.51 10.41", "Zr -1.64 13.28 19.60", "Zr 2.86 13.16 18.81", "O 0.78 3.04 18.64", "Zr -1.48 8.25 18.97", "O 3.44 6.27 23.24", "O 11.88 1.58 10.58", "O 7.77 9.15 15.58", "O 9.36 4.14 25.29", "Zr 11.50 5.13 19.76", "O 1.37 2.57 25.39", "O 2.89 4.92 25.34", "O 13.04 7.99 10.59", "O 1.89 11.88 17.38", "O 6.11 11.25 16.46", "Zr 4.77 5.73 24.84", "O 13.22 11.89 20.49", "O 2.96 3.70 14.47", "O 2.45 9.50 15.52", "O 5.24 3.10 15.70", "O 6.11 9.96 20.80", "O 10.09 7.66 12.69", "Zr 4.58 13.33 13.85", "O 6.92 4.31 17.66", "O 11.11 6.68 25.45", "O 9.55 1.60 12.78", "Zr 10.50 7.75 22.14", "O 6.25 -1.97 10.61", "Zr 6.63 8.14 17.02", "O 13.10 3.71 20.47", "Zr -4.46 5.37 19.26", "O 8.83 8.43 25.38", "O 3.93 17.52 20.52", "O 10.50 9.24 14.97", "Zr 14.99 0.43 21.76", "O 8.42 9.88 13.25", "O 2.10 9.31 25.54", "Zr 6.93 8.40 21.88", "O -2.94 15.60 12.82", "O 9.59 2.97 10.49", "O 5.12 8.92 15.50", "O -3.14 9.29 18.42", "Zr 7.11 2.37 16.62", "Zr 3.14 1.49 10.58", "Zr 9.32 10.92 21.96", "O -1.70 9.07 20.90", "O 4.46 7.60 25.43", "O 4.60 6.34 10.53", "O 10.58 11.86 20.54", "O 8.35 7.09 22.89", "O 10.05 6.09 15.33", "Zr 3.53 4.93 21.61", "O 1.78 6.59 14.64", "O 10.18 0.07 25.43", "O 3.51 9.42 20.44", "O -3.31 7.48 13.03", "Zr 3.55 7.68 14.71", "O 1.82 6.50 18.77", "Zr 11.11 13.23 16.68", "Zr 4.95 4.38 10.79", "O 10.14 9.47 10.62", "O -0.49 15.12 12.52", "Zr 3.98 10.50 16.69", "O 3.83 3.91 18.05", "O 7.57 4.02 22.96", "O 5.51 12.23 22.92", "O 7.44 6.60 15.49", "Zr 1.56 10.16 19.78", "Zr 7.98 10.35 25.10", "Zr 10.25 2.14 25.12", "O 5.25 3.53 25.42", "O 4.73 17.95 13.04", "O 5.07 9.25 18.04", "Zr 1.12 4.76 14.03", "O 4.83 5.98 15.20", "O 4.07 11.47 14.86", "O 13.57 12.39 22.86", "Zr 8.83 5.00 10.95", "O 1.58 6.05 21.55"]}, "run_times": ["relaxation with r²SCAN (286 atoms): 113 s on 16 vCPUs (AMD EPYC).", "single point with r²SCAN (286 atoms): 2,444 s on 16 vCPUs (AMD EPYC).", "single point with HSE06 (286 atoms): 397 s on one H200.", "single point with LAK (286 atoms): 2,735 s on 16 vCPUs (AMD EPYC).", "single point with PBEsol (286 atoms): 703 s on 16 vCPUs (AMD EPYC)."]}